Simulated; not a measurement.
{"subject": "Diffusion of one Ru adatom on Ru(0001) with a quarter monolayer of I", "series": ["Adatoms on Ru(0001) with a quarter monolayer of I, in which the adatom changes", "Ru adatoms on Ru(0001), with a quarter monolayer of an adsorbate, in which the adsorbate changes"], "substrate": "The cell has Ru₆₄I₄ and one adatom, in 10.79 × 10.79 Å at 60°, and is 23.8 Å high. It was cut from the hcp crystal (a = 2.697 Å in r²SCAN+rVV10, and r²SCAN+rVV10's c/a of 1.577), with close-packed rows along x, and its lowest 32 atoms are held. The added element's arrangement is a chosen model, p(2×2) and begun in the hcp hollows, and wasn't compared with others, such as mixed, clustered or misfitted ones. The clean slab was relaxed in each semilocal method, also from one random shake, which found nothing lower by over 0.02 eV. The lowest site's slab was also relaxed without its adatom. It ended under that clean slab, by 0.15 eV in r²SCAN+rVV10 (with atoms moved by up to 1.5 Å), 0.25 eV in PBEsol (with atoms moved by up to 1.5 Å) and 0.10 eV in RPBE (with atoms moved by up to 1.5 Å). So there adsorption energies count from that reconstructed layer, which this cell's size may select, and whose arrangement the site may or may not share. The clean surface's other values, the changes from it and the names of places are of the first structure. No other reconstruction was tried, whatever the real face does.", "method": {"r²SCAN+rVV10": "Plane-wave PAW in the DFT code, with a cutoff of 450 eV (the middle of a smooth one), 3 × 3 k-points centred on Γ, Gaussian smearing of 0.15 eV extrapolated to zero, and a dipole correction. Spin is collinear, with a free moment. Each site and saddle is converged to 0.03 eV/Å on DFT's own forces, and each saddle's DFT curvature along its path is negative or nearly zero, unless a doubt says otherwise. Forces had an SCF tolerance of 1e-6 eV an atom, which is looser than the default. Each energy had the default, and the program's search for lower electronic states. In a magnetic slab that search keeps the order of the slab's moments.", "PBEsol": "Converged in the same way at its own lattice constant (-0.2%), with a cutoff of 420 eV. Its points began at r²SCAN+rVV10's, and it had no search of its own for other sites or paths.", "RPBE": "Converged in the same way at its own lattice constant (+1.4%), with a cutoff of 420 eV. Its points began at r²SCAN+rVV10's, and it had no search of its own for other sites or paths.", "search": "The learned potential PET-MAD-S v1.6.0, corrected to this case's 280 r²SCAN+rVV10 points, proposed the structures. From 10 unlike places it found 36 sites and traced 204 paths between sites. Exchange with the surface's atoms isn't covered. Every energy here is DFT's, but which sites a saddle joins, and the stability of each point in other directions, rest on that corrected potential.", "left_out": "The energies have no zero-point or thermal part, and no spin–orbit coupling. The cell is neutral, and the surface has no defects but those named."}, "known_errors": ["No measurement on a strained, capped, alloyed or partly covered metal was compared. Against 87 measured barriers on flat faces, mostly of metals, r²SCAN+rVV10's median error is 26% (0.08 eV), more often too high than too low, which misses our mark of 20%. Between cases that share an adatom or a substrate and differ by over 0.1 eV, it has the right order in 169 of 186 pairs, with a mean error of 47% of the mean difference. The measurements have errors too, and those of different laboratories sometimes differ severalfold. On the 67 that all three have, the median errors are 25% in r²SCAN+rVV10, 26% in PBEsol and 19% in RPBE.", "Against 26 measured adsorption energies of metal atoms, nearly all on metals, r²SCAN+rVV10's median error is 26% (0.53 eV; always guessing the measured median gives 15%), and it binds too strongly in 21. That misses our mark of 10%.", "A harder search from other starts, begun on another potential, was made for 24 random cases of this sort. It changed none of 31 barriers by over 0.03 eV, and 2 more had a value in only one of the searches. Rearranged structures are only met by chance, and it met one over 0.1 eV below the usual search's lowest in 1 of those cases. In one its lowest site was 1.6 eV (20%) higher.", "In 15 random cases on flat metals, two more layers with a finer k-mesh and more vacuum changed barriers by a mean of 0.01 eV (2% of their mean size) and at most 0.03 eV, and adsorption energies by a mean of 0.04 eV (1% or less of their mean size) and at most 0.14 eV. In 1 case the larger cell gave no barrier. In one more the two cells' lowest sites were unlike structures, 2.8 eV apart.", "In 11 random cases on flat metals, a wider cell changed barriers by a mean of 0.01 eV (3% of their mean size) and at most 0.07 eV, and adsorption energies by a mean of 0.04 eV (1% of their mean size) and at most 0.11 eV. In one more the two cells' lowest sites were unlike structures, 1.1 eV apart."], "meanings": "An adsorption energy is from the clean slab and the free atom, and is negative where the atom binds. A barrier for hopping is the highest saddle on the lowest route that was found from the adatom's lowest site to a copy of it, less that site's energy. A structure counts as rearranged, and not as a site, if an atom of the slab has left its place, or if the adatom lies over 2 Å below where it would touch the slab from above (by covalent radii). The capping I isn't counted in that height, so a site may lie between the caps or under them. At a site the I may have moved to the next hollow, but not off the slab.", "doubts": ["Some of these results are doubtful; see the notes after them."], "energies_eV": {"barrier for hopping, in the easiest direction": {"r²SCAN+rVV10": 0.465, "PBEsol": 0.426, "RPBE": 0.437}, "adsorption energy": {"r²SCAN+rVV10": -4.765, "PBEsol": -5.645, "RPBE": -4.187}}, "agreement_between_methods": ["The barrier for hopping spans 0.039 eV among these 3 methods, or 9% of their mean size.", "The adsorption energy spans 1.458 eV among these 3 methods, or 30% of their mean size.", "They agree on the sign of each energy that more than one of them gives."], "rates_per_second": {"about": "At 25, 100, 250 and 400 °C, for crossing one copy of that saddle from the site that its barrier counts from, by transition-state theory with no tunnelling or recrossing. Every method takes r²SCAN+rVV10's prefactors, which treat the adatom alone, on a held slab, as a quantum harmonic oscillator. The prefactors haven't been checked against measurements, and an error of 0.1 eV in a barrier changes a rate 49-fold at 25 °C and 5.6-fold at 400 °C.", "hopping, in the easiest direction": {"prefactor": "2.6e12, 2.6e12, 2.6e12, 2.6e12 (from vibrations of 2.6, 3.2 and 5.0 THz at the site, and 3.3 and 4.8 THz across the saddle)", "r²SCAN+rVV10": "3.6e4, 1.4e6, 8.6e7, 8.5e8", "PBEsol": "1.6e5, 4.6e6, 2.0e8, 1.7e9", "RPBE": "1.1e5, 3.2e6, 1.6e8, 1.4e9", "fastest_over_slowest": "4.6, 3.4, 2.4, 2"}}, "routes_in_r²SCAN+rVV10": {"barrier for hopping, in the easiest direction": "Routes of this height span the whole plane. On the corrected potential one of them has 4 moves, of 2.4, 0.1, 0.2 and 2.8 Å, and advances by (2.7, 4.7) Å. A move of under 0.3 Å is the surface's own rearrangement, such as a dimer's flip."}, "sites_and_saddles_in_r²SCAN+rVV10": {"lowest site": {"nearest_neighbours_A": "1 Ru at 2.38, 1 Ru at 2.39, 1 Ru at 2.48", "height_over_the_clean_slab's_outermost_atom_A": -0.45, "most_displaced_atom_of_the_slab": "I, by 1.58 Å, with its neighbours 1 Ru at 2.74, 1 Ru at 2.76, 1 Ru at 2.77 Å", "adatom's_Bader_charge_e": 0.03, "adatom's_Hirshfeld_moment_muB": 1.62, "cell's_moment_muB": 3.74, "atoms_around_the_adatom_A": "Ru 0.00 0.00 0.00; Ru -0.13 1.60 -1.76; Ru 1.35 -0.90 -1.75; Ru -1.52 -0.86 -1.76; I -2.89 -1.69 0.50; Ru 2.58 1.49 -1.78; Ru -0.10 -3.17 -1.81; Ru -2.82 1.53 -1.80; Ru -0.11 -0.04 -3.84; I 2.54 3.12 0.45"}, "saddle of the hop": {"energy_over_the_lowest_site_eV": 0.465, "nearest_neighbours_A": "1 Ru at 2.43, 1 Ru at 2.47, 1 I at 2.74, 1 I at 2.84", "height_over_the_clean_slab's_outermost_atom_A": -0.26, "most_displaced_atom_of_the_slab": "I, by 2.22 Å, with its neighbours 2 Ru at 2.74, 1 Ru at 2.77, 1 Ru at 3.27 Å", "adatom's_Bader_charge_e": 0.15, "adatom's_Hirshfeld_moment_muB": 1.86, "cell's_moment_muB": 4.58, "adatom's_rough_share_of_the_motion_along_the_path": 0.77, "atoms_around_the_adatom_A": "Ru 0.00 0.00 0.00; Ru 0.81 -1.12 -2.00; Ru -0.56 1.31 -2.02; I 2.71 -0.05 0.44; I -2.07 1.91 0.38; Ru -1.87 -1.08 -1.97; Ru 2.13 1.27 -1.93; Ru -0.56 -3.42 -1.99; Ru -3.27 1.25 -1.98; Ru -0.55 -0.32 -4.05; Ru 3.47 -1.08 -1.98; Ru 0.82 3.59 -2.01"}, "other site 1": {"energy_over_the_lowest_site_eV": 0.079, "nearest_neighbours_A": "2 Ru at 2.36, 1 Ru at 2.52", "height_over_the_clean_slab's_outermost_atom_A": -0.47, "most_displaced_atom_of_the_slab": "I, by 1.56 Å, with its neighbours 2 Ru at 2.73, 1 Ru at 2.75 Å", "adatom's_Bader_charge_e": 0.04, "adatom's_Hirshfeld_moment_muB": 1.35, "cell's_moment_muB": 2.73, "atoms_around_the_adatom_A": "Ru 0.00 0.00 0.00; Ru 1.28 -0.93 -1.75; Ru -0.22 1.60 -1.73; Ru -1.59 -0.89 -1.75; I -1.42 -2.47 0.59; Ru 2.49 1.45 -1.76; Ru -0.19 -3.22 -1.78; Ru -2.90 1.49 -1.79; Ru -0.19 -0.06 -3.83; I 2.50 3.04 0.47"}, "other site 2": {"energy_over_the_lowest_site_eV": 0.269, "nearest_neighbours_A": "1 Ru at 2.44, 1 Ru at 2.51, 1 Ru at 2.53, 1 I at 2.81", "height_over_the_clean_slab's_outermost_atom_A": -0.34, "most_displaced_atom_of_the_slab": "I, by 1.51 Å, with its neighbours 1 Ru at 2.72, 1 Ru at 2.78, 1 Ru at 2.82, 1 Ru at 3.16 Å", "adatom's_Bader_charge_e": 0.13, "adatom's_Hirshfeld_moment_muB": 1.9, "cell's_moment_muB": 5.02, "atoms_around_the_adatom_A": "Ru 0.00 0.00 0.00; Ru -1.36 -0.73 -1.89; Ru 1.47 -0.72 -1.90; Ru 0.04 1.68 -1.89; I 1.28 -2.45 0.51; I 0.01 3.13 0.40; Ru 0.04 -3.04 -1.90; Ru -2.65 1.60 -1.91; Ru 2.75 1.60 -1.92; Ru 0.03 0.06 -3.96"}, "other site 3": {"energy_over_the_lowest_site_eV": 0.366, "nearest_neighbours_A": "1 Ru at 2.41, 1 Ru at 2.47, 1 Ru at 2.53", "height_over_the_clean_slab's_outermost_atom_A": -0.38, "most_displaced_atom_of_the_slab": "I, by 1.51 Å, with its neighbours 1 Ru at 2.72, 1 Ru at 2.73, 1 Ru at 2.77 Å", "adatom's_Bader_charge_e": 0.14, "adatom's_Hirshfeld_moment_muB": 1.97, "cell's_moment_muB": 4.62, "atoms_around_the_adatom_A": "Ru 0.00 0.00 0.00; Ru -1.30 -0.86 -1.84; Ru 0.13 1.62 -1.86; Ru 1.53 -0.82 -1.84; I 2.92 0.09 0.49; I 0.09 3.24 0.43; Ru -2.57 1.55 -1.87; Ru 0.12 -3.11 -1.85; Ru 2.85 1.55 -1.87; Ru 0.12 -0.01 -3.92; I -3.88 0.75 0.38"}}, "clean_surface": {"work_function_eV": {"r²SCAN+rVV10": 4.19, "PBEsol": 4.03, "RPBE": 4.05}, "largest_Hirshfeld_moment_of_an_atom_muB": {"r²SCAN+rVV10": 0.2, "PBEsol": 0.0, "RPBE": 0.0}}, "free_atom": {"moment_muB": {"r²SCAN+rVV10": 4.0, "PBEsol": 4.0, "RPBE": 4.0}}, "notes_on_the_results": {"doubts": ["The search in r²SCAN+rVV10 stopped at its limit of paths or time, with rival routes untraced, so a barrier may be too high, and the direction that is called the easiest is only the easiest that was found.", "The methods give the adatom unlike spins at its lowest site, with 1.6 μB in r²SCAN+rVV10, 0.0 μB in PBEsol and 0.0 μB in RPBE.", "The clean slab is magnetic in r²SCAN+rVV10 (up to 0.20 μB on an atom), but not in PBEsol and RPBE. That magnetism may be an error of the functional, which its values then carry."]}, "run_times": ["r²SCAN+rVV10 relaxation of a bulk metal in the DFT code (2 atoms): 12 s on 8 vCPUs (AMD EPYC).", "r²SCAN+rVV10 relaxation of a clean slab (68 atoms): 891 s on 16 vCPUs (AMD EPYC).", "search for sites and paths on the learned potential PET-MAD-S v1.6.0 (69 atoms): 1,991 s on 8 vCPUs (AMD EPYC).", "r²SCAN+rVV10 single points that steer the search in the DFT code, 86 runs (69 atoms): 118 to 1,482 s each on 16 vCPUs (AMD EPYC, AMD EPYC 9755, Intel Xeon, Intel Xeon 6975P-C, Intel Xeon Platinum 8488C).", "search for sites and paths on the learned potential PET-MAD-S v1.6.0, corrected to the DFT points so far, 13 runs (69 atoms): 2,653 to 7,903 s each on 16 vCPUs (AMD EPYC, Intel Xeon).", "r²SCAN+rVV10 points that settle a minimum, and its search for lower states, in the DFT code, 9 runs (69 atoms): 902 to 2,448 s each on 16 vCPUs (AMD EPYC, AMD EPYC 9755, Intel Xeon, Intel Xeon 6975P-C, Intel Xeon Platinum 8488C).", "r²SCAN+rVV10 points that settle a saddle, and its search for lower states, in the DFT code, 15 runs (69 atoms): 839 to 4,376 s each on 16 vCPUs (AMD EPYC, AMD EPYC 9755, Intel Xeon, Intel Xeon 6975P-C).", "r²SCAN+rVV10 single point of a clean slab, with the search for lower states, in the DFT code (68 atoms): 1,241 s on 16 vCPUs (AMD EPYC).", "r²SCAN+rVV10 states of a free atom in the DFT code (1 atoms): 40 s on 8 vCPUs (AMD EPYC).", "r²SCAN+rVV10 single points for the adatom's vibrations in the DFT code, 2 runs (69 atoms): 1,152 to 1,475 s each on 16 vCPUs (Intel Xeon).", "PBEsol relaxation of a bulk metal in the DFT code (2 atoms): 8 s on 8 vCPUs (AMD EPYC).", "PBEsol relaxation of a clean slab, 2 runs (68 atoms): 42 to 332 s each on 16 vCPUs (AMD EPYC).", "PBEsol single point of a clean slab, with the search for lower states, in the DFT code (68 atoms): 314 s on 16 vCPUs (AMD EPYC).", "PBEsol states of a free atom in the DFT code (1 atoms): 14 s on 8 vCPUs (AMD EPYC).", "PBEsol points that settle a minimum, and its search for lower states, in the DFT code, 3 runs (69 atoms): 718 to 1,135 s each on 16 vCPUs (Intel Xeon).", "PBEsol points that settle a saddle, and its search for lower states, in the DFT code, 3 runs (69 atoms): 621 to 1,003 s each on 16 vCPUs (AMD EPYC, Intel Xeon).", "RPBE relaxation of a bulk metal in the DFT code (2 atoms): 8 s on 8 vCPUs (AMD EPYC).", "RPBE relaxation of a clean slab, 2 runs (68 atoms): 33 to 477 s each on 16 vCPUs (AMD EPYC).", "RPBE single point of a clean slab, with the search for lower states, in the DFT code (68 atoms): 400 s on 16 vCPUs (AMD EPYC).", "RPBE states of a free atom in the DFT code (1 atoms): 16 s on 8 vCPUs (AMD EPYC).", "RPBE points that settle a minimum, and its search for lower states, in the DFT code, 3 runs (69 atoms): 701 to 1,526 s each on 16 vCPUs (AMD EPYC, Intel Xeon).", "RPBE points that settle a saddle, and its search for lower states, in the DFT code, 3 runs (69 atoms): 459 to 2,179 s each on 16 vCPUs (AMD EPYC, Intel Xeon).", "r²SCAN+rVV10 relaxation of a clean slab (68 atoms): 12 s on one H100.", "r²SCAN+rVV10 single point of a clean slab, with the search for lower states, in the DFT code (68 atoms): 45 s on one H100.", "PBEsol relaxation of a clean slab (68 atoms): 10 s on one H100.", "PBEsol single point of a clean slab, with the search for lower states, in the DFT code (68 atoms): 19 s on one H100.", "RPBE relaxation of a clean slab (68 atoms): 11 s on one H100.", "RPBE single point of a clean slab, with the search for lower states, in the DFT code (68 atoms): 25 s on one H100."]}